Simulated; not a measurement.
{"formula": "Na3Sr2NpS6", "space_group": "C2/m", "property": "altermagnetism and spin splitting", "method": {"name": "r²SCAN+rVV10", "program": "dft", "known_error": "Its classing of a given order agreed with a second analysis for all 137 antiferromagnets in our tests, so it is as sure as the calculated order and structure."}, "notes": ["The values leave out spin–orbit coupling.", "The remaining notes are on the crystal's structure and ground state.", "A partly filled 5f shell has several states in r²SCAN, and a calculation can end in one that is up to 0.1 eV per atom above the lowest, with another gap and another ranking of the magnetic orders.", "The moments on neptunium are the spins alone, without the orbital moment, which opposes the spin and is usually as large or larger. The real moments on neptunium, and their order, may be quite different, or they may vanish.", "r²SCAN puts the filled 5f levels of neptunium too high and the empty ones too low, so the real gap may be much wider than r²SCAN's.", "r²SCAN+rVV10 can choose the wrong magnetic order, or give one to a crystal that really has none."], "structure": {"cell": {"a": 7.156, "b": 12.411, "c": 6.963, "beta": 110.26}, "sites": [["Na", "2a", 0, 0, 0], ["Na", "4g", 0, 0.331, 0], ["Sr", "4h", 0, 0.1677, 0.5], ["Np", "2d", 0, 0.5, 0.5], ["S", "4i", 0.2801, 0, 0.73], ["S", "8j", 0.2311, 0.3492, 0.7395]], "relaxed_in": "r²SCAN+rVV10", "starting_structure": "a calculated one from the Alexandria database"}, "values": {"is_altermagnet": false, "largest_spin_moment_within_a_sphere_μB": 2.37}, "ground_state": {"method": "r²SCAN+rVV10", "program": "dft", "energy_above_hull_meV_per_atom": 38, "magnetic_order": "antiferromagnetic"}, "notes_on_the_results": {"notes": ["In the calculated order, spins are opposed in all of the Np–Np pairs at 6.96 Å and in 2/3 at 7.16 Å. The real crystal's pattern can be another.", "It isn't an altermagnet, since a translation takes one spin's atoms to the other's, which makes the two spins' bands the same at every k-point. None of the orders that were searched is one."]}}